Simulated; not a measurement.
{"formula": "MgAg2In", "space_group": "Fm-3m", "property": "pair of antisites", "of": {"defect": "In and Mg on each other's sites", "charge": 0}, "method": {"name": "r²SCAN supercell, relaxed in a fixed cell", "program": "dft", "known_error": "It wasn't checked against measurement; in our tests larger cells changed it by up to 0.52 eV, and may change it by more where the two atoms aren't neighbours or leave their sites."}, "notes": ["Two nearby atoms of unlike elements, from among Ag, In and Mg, were exchanged in a supercell of 48 atoms that repeats every 9.5 Å, and all atoms were relaxed in the fixed cell."], "structure": {"cell": {"a": 6.69}, "sites": [["Mg", "4a", 0, 0, 0], ["Ag", "8c", 0.25, 0.25, 0.25], ["In", "4b", 0.5, 0.5, 0.5]], "relaxed_in": "r²SCAN", "starting_structure": "a calculated one from the Materials Project"}, "values": {"energy_to_exchange_two_nearby_atoms_eV": 0.57}, "ground_state": {"method": "r²SCAN", "program": "dft", "energy_above_hull_meV_per_atom": 0, "magnetic_order": "none"}, "notes_on_the_results": {"notes": ["The cheapest pair is In–Mg (3.35 Å), whose exchange takes 0.57 eV.", "The mean distance to the atoms that were nearest to each site goes from 2.90 to 2.85 Å with Mg on In's site (8 Ag) and from 2.90 to 2.91 Å with In on Mg's site (8 Ag).", "The final run's finer k-points lowered the swap's energy by 0.10 eV, which is included. One Ag lies 5.5 Å away, about as far as the supercell reaches, yet its bond to one Ag, which is 5.5 Å from the defect, goes from 3.35 to 3.20 Å. So the distortion may be that of the defect and its copies together, and a lone one's may differ. A learned potential (PET-OMat) gave DFT its first guesses, and found no other low minimum by pushing the atoms around this pair, leaving aside any in which it goes back. Also relaxed: Ag–Mg (2.90 Å), 0.02 eV higher; Ag–In (2.90 Å), 0.03 eV higher."]}, "run_times": {"this_property": ["The learned potential PET-OMat, relaxations of a supercell with an antisite pair (48 atoms, 3 defect positions): 24 s on 16 vCPUs (AMD EPYC).", "r²SCAN relaxation in a fixed cell, 4 runs (48 atoms, 18 k-points): from 36 s (4 steps) to 60 s (5 steps) on 16 vCPUs (AMD EPYC), summing to 3.1 min.", "r²SCAN single point, 9 runs (48 atoms): from 46 s (18 k-points, spin-polarised) to 3.1 min (144 k-points) on 16 vCPUs (AMD EPYC), summing to 14 min.", "r²SCAN single point, 2 runs (4 atoms): 5 s (6×6×6 k-mesh) and 7 s (12×12×12 k-mesh) on 4 vCPUs (AMD EPYC).", "Together these used 4.7 vCPU-hours.", "Its runs, timed or not, include those on the perfect crystal."]}}